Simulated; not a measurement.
{"formula": "Co2F5", "space_group": "P-1", "property": "Bader charges", "method": {"name": "r²SCAN+U (U = 2.3 eV on Co), with Bader's analysis of the density", "program": "our DFT code", "known_error": "In our tests on over 100 crystals, our DFT code's and VASP's mean charges of an element differed by 0.01 e in the median, and by about 0.3 e at most, in perchlorates, where our DFT code's match a calculation with all the electrons."}, "notes": ["Sites are numbered by element in the order of the structure's list, and are given only where an element's atoms differ by 0.05 e or more.", "A Bader charge is not an oxidation state: in a salt it's usually smaller, and in an alloy it also counts how the atoms share the space.", "Our own script averages the atoms' charges, and gives any maximum of the density on a bond between two like atoms of a non-metal or metalloid to those atoms.", "The remaining notes are on the crystal's structure and ground state.", "In our tests on five chlorides and bromides, the gap in r²SCAN with a U was up to 1.5 eV too narrow. We have tested no fluoride, whose gap may be several eV too narrow.", "r²SCAN+U can choose the wrong magnetic order, or give one to a crystal that really has none.", "With a U, an order of the d orbitals can distort a crystal far more than it really does."], "values": {"mean_charges_e": {"Co": 1.79, "F": -0.72}, "charges_of_unlike_sites_e": {"Co1": 1.98, "Co2": 1.6, "F1": -0.69, "F2": -0.68, "F3": -0.75, "F4": -0.75, "F5": -0.7}, "mean_basin_volumes_Å3": {"Co": 8.2, "F": 12.9}}, "structure": {"cell": {"a": 4.774, "b": 5.493, "c": 6.722, "alpha": 102.73, "beta": 109.42, "gamma": 90.4}, "sites": [["Co", "2i", 0.1004, 0.2168, 0.2172], ["Co", "2i", 0.3912, 0.2882, 0.7823], ["F", "2i", 0.0186, 0.4656, 0.7177], ["F", "2i", 0.1618, 0.9583, 0.7073], ["F", "2i", 0.2183, 0.8801, 0.0916], ["F", "2i", 0.3652, 0.3654, 0.0954], ["F", "2i", 0.4027, 0.2457, 0.4873]], "relaxed_in": "r²SCAN+U (U = 2.3 eV on Co)", "starting_structure": "a calculated one from the Alexandria database"}, "ground_state": {"method": "r²SCAN+U", "program": "our DFT code", "energy_above_hull_meV_per_atom": 28, "magnetic_order": "ferrimagnetic"}, "notes_on_the_results": {"notes": ["The remaining notes are on the crystal's structure and ground state.", "The crystal's relaxation began in space group C2/c with 14 atoms in the primitive cell, and didn't keep that symmetry."]}, "run_times": {"this_property": ["Our DFT code, r²SCAN+U single point with Bader charges (14 atoms, 288 k-points, spin-polarised): 54 s on 16 vCPUs (AMD EPYC)."]}}